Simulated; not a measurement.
{"material": "amorphous As₂₃Si₁₅Te₆₂", "family": "selector and phase-change alloys", "design": {"base": "Te", "second": "Si", "second_percent": 15, "third": "As", "third_percent": 23, "fourth": null, "fourth_percent": 0}, "nominal_atomic_percent": {"As": 23.0, "Si": 15.0, "Te": 62.0}, "method": "One cell of this glass, which learned potentials quenched from the melt and DFT then relaxed. One cell's values scatter about the glass's. The melts were cooled under a load, which was chosen to bring six trial glasses near their measured densities. So fast a quench leaves more disorder than a real glass has, and the composition may really crystallise or unmix. The cells were relaxed in r²SCAN+rVV10 at one k-point, without spin, first by VASP and then more tightly by our DFT code, which moved this cell's atoms by up to 0.10 Å. The density, the neighbours, the spectrum and HSE06's levels are our DFT code's, of the cells as it left them. The moduli, the formation energy and any dielectric constant are VASP's, of the cells as VASP had left them. A cell counts as relaxed if no force is over 0.15 eV/Å. A learned potential proposes how the ions follow a strain or a field, and directions in which it slides are pinned. That can leave one cell's modulus a fifth too high. The moduli are Voigt's averages, an upper bound. Neighbours are counted within 0.4 Å of the sum of their covalent radii but not across four-membered rings, and their means are over the atoms. The mean bond length averages each kind of bond's median. The formation energy is from the elements' crystals and molecules, whose runs had their own cutoff and k-meshes, with no correction. The electrons' responses are plain r²SCAN's. The spectrum is our DFT code's, of independent electrons on a 2×2×2 mesh, with the empty bands raised by HSE06's shift. Tauc's line is fitted where α is 100,000 to 400,000 per cm. The index is at 1550 nm, from that spectrum alone. The index leaves out the defects' absorption, below the Tauc gap or under 0.25 eV in r²SCAN. From that cut up to the foot of the range of Tauc's fit, or to 0.2 eV above the cut if that is higher, ε₂ is capped by a curve of Tauc's form, (1 − cut/E)², which is scaled to meet the spectrum there, so that ε₂ falls to zero with no step. That shape is a choice. The cut, and the share of ε₂ that the cap keeps, are the whole glass's. A nearly gapless cell's index can be a fifth from the others'. In plain r²SCAN this cell's gap is 0.34 eV at Γ, but 0.25 eV on the spectrum's mesh, so a gap at Γ overstates its band gap.", "check_against_measurements": {"summary": "Against measurements on chalcogenide films and glasses, this method's mean error, and its root-mean-square error in a change, were: density 3% low and 4% (32 cases, and 1 with no value); Young's modulus 14% low and 20% (32 cases); index 7% high and 11% (18 cases); dielectric constant κ 4% high and 24% (8 cases, and 2 with no value); Tauc gap 22% low and 29% (27 cases). Over amorphous materials of all sorts, they were 1% high and 2% for 50 bond lengths, and 1% high and 13% for 53 coordination numbers. Between like materials the Tauc gap did no better than predicting no change. There were too few cases to judge dielectric constant κ. No formation energy or thermal conductivity was compared. The check didn't have the cap on the spectrum, or our DFT code's relaxation, spectra and levels, so the errors with those are untested.", "properties": {"density": {"bar": "met", "least_change_taken_as_resolved": "10%"}, "Young's modulus": {"bar": "missed, with an error in a change of 20%, against a bar of 13% and 44% for predicting no change", "least_change_taken_as_resolved": "22%"}, "refractive index": {"bar": "missed, with an error in a change of 11%, against a bar of 3.5% and 22% for predicting no change", "least_change_taken_as_resolved": "13%"}, "mean bond length": {"bar": "missed, with an error in a change of 2.7% among films, against a bar of 2% and 22% for predicting no change", "least_change_taken_as_resolved": "4%"}, "mean coordination number": {"bar": "missed, with an error in a change of 13% (15% among films), against a bar of 10% and 69% for predicting no change", "least_change_taken_as_resolved": "17%"}}, "failed": {"Tauc gap, between like materials": "an error in a change of 29%, against a bar of 9% and 24% for predicting no change"}}, "atoms_in_the_cell": {"As": 24, "Si": 15, "Te": 63}, "density_g_per_cm3": 5.05, "youngs_modulus_gpa": null, "mean_coordination": 2.529, "mean_bond_length_angstrom": 2.599, "formation_energy_ev_per_atom": 0.065, "refractive_index": 3.78, "tauc_gap_ev": 0.797, "bulk_modulus_gpa": null, "shear_modulus_gpa": null, "hse06_gap_between_levels_at_gamma_ev": 0.555, "failures": ["It gave no response to a field. As VASP had left it, its ε∞ was very uneven or far too large, as a level in the gap can make it, and is left out."], "structure_from_the_learned_potential": {"cubic_cell_side_angstrom": 14.916, "positions_angstrom": {"As": [[9.774, 12.065, 9.41], [8.751, 10.247, 10.784], [10.689, 7.173, 7.977], [12.367, 9.533, 12.515], [10.255, 0.508, 8.734], [11.416, 2.624, 8.044], [2.061, 3.894, 6.655], [9.652, 6.036, 6.009], [13.459, 8.039, 5.719], [2.318, 4.832, 10.485], [5.621, 14.837, 5.872], [14.341, 14.593, 11.99], [13.121, 10.682, 2.92], [10.427, 9.642, 5.339], [12.992, 4.997, 3.169], [13.072, 13.324, 8.244], [5.027, 10.515, 1.297], [9.015, 3.983, 7.351], [1.741, 5.027, 1.937], [0.951, 4.911, 14.432], [14.365, 10.866, 5.069], [6.488, 4.171, 6.383], [12.76, 11.941, 12.056], [10.02, 4.827, 0.715]], "Si": [[10.63, 12.881, 11.497], [12.69, 8.356, 3.387], [0.554, 1.008, 8.966], [6.784, 2.283, 0.816], [13.724, 12.978, 5.985], [6.689, 11.416, 10.619], [3.323, 3.33, 1.357], [3.165, 5.272, 8.272], [1.983, 8.761, 6.654], [9.847, 5.28, 9.137], [1.439, 11.995, 4.422], [7.775, 12.404, 4.577], [11.061, 11.429, 3.888], [1.27, 8.229, 12.068], [12.053, 3.716, 1.423]], "Te": [[7.83, 1.565, 8.908], [0.037, 2.102, 11.182], [0.905, 7.147, 5.043], [10.767, 2.572, 4.697], [4.0, 4.095, 4.915], [5.583, 4.471, 1.293], [10.194, 8.078, 3.202], [5.204, 10.011, 12.163], [1.913, 12.341, 1.935], [3.967, 7.583, 7.658], [8.021, 6.087, 10.679], [8.444, 3.593, 3.621], [0.157, 6.283, 10.92], [12.78, 12.543, 14.616], [11.531, 13.661, 4.944], [0.918, 14.259, 5.452], [12.059, 10.907, 8.675], [5.445, 13.034, 3.865], [6.596, 8.737, 0.286], [4.354, 6.201, 11.467], [8.204, 14.37, 6.134], [8.134, 2.681, 11.559], [2.471, 2.773, 13.958], [13.856, 1.691, 7.177], [5.524, 11.255, 8.37], [0.298, 9.465, 8.416], [2.695, 9.173, 1.661], [11.236, 5.735, 13.451], [12.96, 0.395, 14.291], [5.548, 0.73, 14.206], [4.607, 11.929, 14.051], [13.485, 3.559, 14.244], [0.602, 13.402, 9.381], [11.103, 0.448, 11.23], [13.72, 6.977, 1.577], [7.163, 13.756, 11.355], [3.288, 10.641, 5.499], [7.243, 1.148, 3.021], [3.148, 1.38, 3.004], [10.792, 9.665, 14.607], [7.788, 8.459, 9.083], [3.087, 7.374, 13.664], [8.843, 12.572, 13.276], [1.544, 13.582, 13.191], [11.606, 3.958, 10.355], [12.701, 5.798, 6.888], [9.306, 7.707, 13.194], [3.311, 14.217, 11.222], [7.051, 6.729, 6.069], [4.013, 7.191, 3.13], [1.088, 0.078, 1.618], [5.471, 2.844, 12.368], [2.846, 1.833, 8.242], [5.418, 4.227, 8.8], [8.06, 10.371, 6.11], [0.191, 3.389, 3.227], [2.237, 9.919, 10.421], [9.039, 2.606, 14.591], [9.087, 12.082, 2.442], [6.702, 7.95, 2.959], [14.68, 9.282, 13.8], [11.769, 1.396, 2.363], [4.483, 13.82, 8.049]]}}, "structure_relaxed_by_dft": {"cubic_cell_side_angstrom": 14.997, "positions_angstrom": {"As": [[9.765, 12.082, 9.483], [8.748, 10.289, 10.889], [10.605, 7.271, 8.047], [12.631, 9.519, 12.678], [10.229, 0.465, 8.627], [11.148, 2.753, 7.918], [1.971, 3.911, 6.842], [9.589, 5.916, 6.185], [13.471, 8.04, 5.88], [2.299, 4.969, 10.605], [5.527, 14.947, 5.872], [14.26, 14.653, 12.019], [13.199, 10.588, 2.985], [10.531, 9.649, 5.479], [13.258, 4.762, 3.275], [13.077, 13.47, 8.228], [5.284, 10.643, 1.332], [8.901, 4.011, 7.673], [1.839, 4.915, 1.916], [0.932, 4.973, 14.521], [14.434, 10.881, 5.128], [6.201, 4.241, 6.244], [12.751, 11.999, 12.274], [10.27, 4.917, 0.675]], "Si": [[10.628, 12.916, 11.56], [12.755, 8.26, 3.54], [0.497, 1.058, 8.964], [6.937, 2.48, 0.673], [13.794, 13.037, 5.977], [6.709, 11.512, 10.749], [3.465, 3.313, 1.178], [3.121, 5.386, 8.354], [1.896, 8.867, 6.756], [9.842, 5.391, 9.317], [1.38, 12.04, 4.373], [7.843, 12.453, 4.695], [11.148, 11.377, 3.955], [1.376, 8.369, 12.255], [12.215, 3.657, 1.447]], "Te": [[7.694, 1.116, 8.938], [14.983, 2.084, 11.243], [0.832, 7.161, 5.226], [10.898, 2.559, 4.648], [3.826, 4.095, 5.001], [5.654, 4.6, 1.218], [10.249, 8.034, 3.365], [5.114, 10.19, 12.288], [1.825, 12.253, 1.881], [3.913, 7.685, 7.688], [8.056, 6.143, 10.964], [8.564, 3.621, 3.611], [0.168, 6.463, 11.13], [12.17, 12.567, 14.794], [11.605, 13.669, 4.882], [0.85, 14.363, 5.3], [12.153, 11.047, 8.825], [5.468, 13.018, 4.043], [6.747, 8.815, 0.308], [4.326, 6.405, 11.453], [8.153, 14.646, 6.003], [8.207, 2.679, 11.253], [2.544, 2.945, 13.841], [13.896, 1.676, 7.19], [5.589, 11.392, 8.454], [0.3, 9.581, 8.591], [2.895, 9.4, 1.628], [11.53, 5.687, 13.472], [13.17, 0.215, 14.509], [5.617, 0.961, 14.14], [4.782, 12.116, 14.221], [13.685, 3.42, 14.38], [0.457, 13.517, 9.443], [11.166, 0.374, 11.09], [13.802, 6.841, 1.738], [7.19, 13.786, 11.592], [3.209, 10.711, 5.562], [7.278, 1.27, 2.883], [3.508, 1.051, 2.35], [11.207, 9.418, 14.85], [7.701, 8.48, 9.295], [3.181, 7.339, 13.779], [9.022, 12.896, 13.523], [1.516, 13.613, 13.208], [11.685, 3.955, 10.271], [12.701, 5.88, 7.177], [9.612, 7.756, 13.12], [3.305, 14.476, 11.411], [7.016, 6.76, 6.042], [4.047, 7.311, 3.125], [1.157, 0.226, 0.964], [5.633, 2.926, 12.191], [2.829, 1.92, 8.422], [5.417, 4.337, 8.747], [8.219, 10.473, 6.282], [0.384, 3.135, 3.114], [2.314, 10.011, 10.517], [9.143, 2.847, 14.48], [9.113, 12.026, 2.555], [6.774, 7.92, 2.986], [14.929, 9.497, 13.99], [11.798, 1.314, 2.312], [4.436, 13.882, 8.095]]}}, "structure_as_vasp_had_left_it": {"cubic_cell_side_angstrom": 14.992, "positions_angstrom": {"As": [[9.759, 12.084, 9.469], [8.754, 10.277, 10.878], [10.588, 7.284, 8.068], [12.634, 9.513, 12.628], [10.184, 0.472, 8.659], [11.151, 2.732, 7.911], [1.963, 3.901, 6.832], [9.602, 5.95, 6.17], [13.459, 8.053, 5.871], [2.27, 4.957, 10.59], [5.524, 14.948, 5.888], [14.258, 14.644, 12.021], [13.196, 10.605, 2.973], [10.53, 9.644, 5.468], [13.245, 4.791, 3.27], [13.064, 13.476, 8.224], [5.274, 10.628, 1.322], [8.908, 4.007, 7.618], [1.838, 4.947, 1.917], [0.939, 4.984, 14.508], [14.438, 10.884, 5.121], [6.214, 4.246, 6.237], [12.743, 12.001, 12.25], [10.257, 4.898, 0.667]], "Si": [[10.615, 12.917, 11.551], [12.752, 8.274, 3.523], [0.499, 1.061, 8.975], [6.932, 2.444, 0.708], [13.794, 13.037, 5.979], [6.712, 11.492, 10.733], [3.462, 3.326, 1.207], [3.11, 5.38, 8.343], [1.898, 8.871, 6.743], [9.822, 5.374, 9.291], [1.386, 12.048, 4.36], [7.848, 12.461, 4.706], [11.147, 11.385, 3.955], [1.389, 8.374, 12.243], [12.213, 3.661, 1.451]], "Te": [[7.664, 1.205, 8.978], [14.976, 2.093, 11.25], [0.827, 7.158, 5.224], [10.914, 2.571, 4.665], [3.824, 4.088, 4.995], [5.67, 4.586, 1.234], [10.246, 8.056, 3.327], [5.127, 10.146, 12.265], [1.817, 12.263, 1.857], [3.91, 7.68, 7.682], [8.026, 6.091, 10.943], [8.581, 3.633, 3.609], [0.158, 6.485, 11.111], [12.149, 12.546, 14.781], [11.603, 13.676, 4.89], [0.859, 14.366, 5.31], [12.15, 11.043, 8.816], [5.475, 13.031, 4.039], [6.761, 8.814, 0.296], [4.322, 6.355, 11.453], [8.147, 14.637, 6.048], [8.202, 2.718, 11.332], [2.543, 2.928, 13.866], [13.897, 1.679, 7.193], [5.592, 11.369, 8.437], [0.315, 9.612, 8.579], [2.886, 9.375, 1.626], [11.523, 5.652, 13.45], [13.193, 0.191, 14.529], [5.619, 0.924, 14.167], [4.761, 12.083, 14.19], [13.688, 3.407, 14.385], [0.447, 13.512, 9.444], [11.146, 0.389, 11.113], [13.795, 6.86, 1.712], [7.177, 13.774, 11.567], [3.219, 10.709, 5.536], [7.294, 1.26, 2.928], [3.497, 1.092, 2.434], [11.191, 9.403, 14.788], [7.695, 8.476, 9.277], [3.183, 7.335, 13.78], [9.005, 12.876, 13.51], [1.536, 13.607, 13.166], [11.666, 3.951, 10.267], [12.688, 5.889, 7.174], [9.6, 7.718, 13.06], [3.327, 14.451, 11.346], [7.01, 6.772, 6.033], [4.055, 7.282, 3.111], [1.179, 0.196, 1.035], [5.605, 2.956, 12.269], [2.834, 1.915, 8.428], [5.407, 4.324, 8.74], [8.218, 10.47, 6.281], [0.376, 3.16, 3.114], [2.356, 10.006, 10.507], [9.153, 2.781, 14.519], [9.113, 12.052, 2.559], [6.785, 7.911, 2.98], [14.925, 9.512, 13.964], [11.818, 1.316, 2.329], [4.407, 13.855, 8.099]]}}, "notes_on_the_results": {"why_null": "Values of youngs_modulus_gpa, bulk_modulus_gpa and shear_modulus_gpa that aren't known to be sound are left out."}, "run_times": ["melt and quench on a learned NEP in LAMMPS, and an anneal on PET-MAD-S 1.6, 6 runs (98 to 102 atoms): 1,177 to 1,520 s each on 4 vCPUs (AMD EPYC).", "r²SCAN+rVV10 relaxation in our DFT code, 6 runs (98 to 102 atoms): 94 to 223 s each on 8 vCPUs (AMD EPYC, Intel Xeon).", "r²SCAN optical spectrum and HSE06 levels in our DFT code, 6 runs (98 to 102 atoms): 124 to 337 s each on 16 vCPUs (AMD EPYC, Intel Xeon)."]}